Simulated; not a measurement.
{"formula": "IrPd5Zn6", "space_group": "Cmmm", "property": "orbital make-up of the electronic states", "method": {"name": "r²SCAN, with Löwdin's projections of the states", "program": "our DFT code", "known_error": "In our tests on 61 crystals, our DFT code and VASP agreed within 0.05 eV on a centre and 1 point on a share nine times in ten, but another choice of orbitals often changes a share by 10 to 60% of itself, and typically moves a centre by 0.1 eV, or by 0.3 for an early metal's d and 0.7 for a metal's p."}, "notes": ["Our DFT code projects the states on free atoms' orbitals, made orthogonal by Löwdin's method, and our own script averages over energy, so counts and shares are approximate.", "A shell's centre is the mean energy of the middle 80% of its filled states, over all its element's atoms, and its marks are the means around their 10% and 90% points. Its count includes its share of the bonds, so a formally empty shell has one too.", "In our tests against measurement (in arXiv:1505.05245 and arXiv:2007.11150), r²SCAN put the d states of Zn and Cd 1.6 to 3.2 eV too high.", "Energies are from the Fermi level, and states are counted down to −12 eV, or −17 for Zn 3d. A shell may have gaps between its marks, so its centre is a mean and needn't be a level. Weight in a distant band can pull a mark far out, and the centre too.", "Densities of states are of both spins, and are converged to about 5%, except beside narrow peaks and in dips. Those at the Fermi level are averaged over about 0.1 eV, so beside a steep edge they take in its tail.", "These states are calculated without spin–orbit coupling, which would split Ir 5d."], "caution": "Some of these results are doubtful; see the notes after them.", "structure": {"cell": {"a": 4.296, "b": 12.892, "c": 5.988}, "sites": [["Ir", "2a", 0, 0, 0], ["Pd", "2d", 0, 0, 0.5], ["Pd", "4i", 0, 0.3321, 0], ["Pd", "4j", 0, 0.3308, 0.5], ["Zn", "4l", 0, 0.5, 0.2471], ["Zn", "8n", 0, 0.1646, 0.2483]], "relaxed_in": "r²SCAN", "starting_structure": "a calculated one from the Alexandria database"}, "values": {"filled_shells": {"Ir 5d": {"electrons_per_atom": 8.6, "centre_eV": -2.65, "lower_mark_eV": -5.8, "upper_mark_eV": -1.3}, "Pd 4d": {"electrons_per_atom": 9.6, "centre_eV": -3.42, "lower_mark_eV": -5.7, "upper_mark_eV": -2.0}, "Zn 3d": {"electrons_per_atom": 10.0, "centre_eV": -7.49, "lower_mark_eV": -7.9, "upper_mark_eV": -6.5}}, "states_at_the_fermi_level_per_eV_per_atom": 0.28, "mean_states_per_eV_per_atom_in_ranges_from_the_fermi_level": {"−1.5 to 0 eV": 0.29, "−0.3 to 0 eV": 0.25, "0 to 0.3 eV": 0.32, "0 to 1.5 eV": 0.31}, "shares_at_the_fermi_level_percent": {"Pd 4d": 28, "Ir 5d": 9, "Zn 3d": 1, "the rest": 61}, "states_at_the_fermi_level_per_eV_per_atom_of_its_element": {"Ir 5d": 0.3, "Pd 4d": 0.19, "Zn 3d": 0.007}}, "ground_state": {"method": "r²SCAN", "program": "our DFT code", "energy_above_hull_meV_per_atom": 1, "magnetic_order": "none"}, "notes_on_the_results": {"notes": ["Within 1.5 eV of the Fermi level the density of states, per eV and atom and averaged over about 0.1 eV, is highest (0.77) at the lower end of that range. Within 1.5 eV of the Fermi level it is lowest (0.16) at −0.60 eV.", "The rest of the states lies in shells that aren't named, such as most elements' outer s, or in no orbital, as between the atoms. At the Fermi level it is so large that the named shells are a poor description. Most metals' empty p shells aren't projected on, so their neighbours' counts and shares take in part of that weight."]}, "run_times": {"this_property": ["Our DFT code, r²SCAN single point with density of states (12 atoms, 486 k-points, 2,816-point k-mesh for the density of states): 42 s on 16 vCPUs (AMD EPYC)."]}}